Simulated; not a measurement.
{"formula": "CrRh5Pd2", "space_group": "I4/mmm", "property": "magnetocrystalline anisotropy and orbital moments", "method": {"name": "r²SCAN with spin–orbit coupling, in the projected form, by second variation, summed by tetrahedra", "program": "dft", "known_error": "On 20 ferromagnetic metals in our tests, given their measured structures and orders, it had the measured easy direction for 16 and the anisotropy constant within a factor of two for 10, but another order can reverse its sign. r²SCAN has no unique form for spins that can tilt. On 60 random magnets with small cells, in the DFT code but with smearing, older PAW data and coarser k-meshes, the spin–orbit part in its multicollinear form, which we trust less, differed from the projected form's by a median of 21%, and had the other sign for 6. In the projected form, second variation came within 10% of self-consistent runs for 56 of the 58 of those that had both."}, "notes": ["The anisotropy is for 0 K, and includes the dipolar energy. We haven't tested the orbital moments against measurements.", "An element's sites are numbered as they come in the structure.", "The remaining notes are on the crystal's structure and ground state.", "r²SCAN puts the magnetic metals Cr, Fe and Co too low in energy beside many of their compounds, so one that has been made can seem unstable, most of all where that element is among its competing phases.", "r²SCAN can give a metal moments that are too large, or that the real one lacks, and can choose the wrong order."], "caution": "Some of these results are doubtful; see the notes after them.", "structure": {"cell": {"a": 3.804, "c": 15.379}, "sites": [["Cr", "2a", 0, 0, 0], ["Rh", "2b", 0, 0, 0.5], ["Rh", "8g", 0, 0.5, 0.1194], ["Pd", "4e", 0, 0, 0.251]], "relaxed_in": "r²SCAN", "starting_structure": "a calculated one from the Alexandria database"}, "values": {"anisotropy_constant_MJ_per_m3": -0.19, "anisotropy_energy_meV_per_magnetic_atom": -0.13, "easy_plane_at_right_angles_to": "c", "direction_is_clear_of_the_k_point_error": true, "orbital_moments_μB": {"spins along c": {"Cr": 0.016, "Rh1": 0.039, "Rh2": 0.041, "Pd": 0.022}, "spins along [110]": {"Cr": 0.017, "Rh1": 0.034, "Rh2": 0.043, "Pd": 0.02}}}, "ground_state": {"method": "r²SCAN", "program": "dft", "energy_above_hull_meV_per_atom": 28, "magnetic_order": "ferrimagnetic"}, "notes_on_the_results": {"notes": ["Spin–orbit coupling is added to the collinear state by second variation. In r²SCAN the spin moments within atomic spheres are Cr 2.54, Rh1 −0.31, Rh2 −0.38, Pd −0.22 μB. The magnetic atoms are taken to be those of Cr.", "The spins lie in the plane at right angles to c. Along c they cost 0.133 meV per magnetic atom more, so K = −0.191 MJ/m³, to within about 0.065 from the k-points and how they are summed.", "In meV per magnetic atom, the energy along [110] less that along c is made of −0.0330 from spin–orbit coupling in second variation with smearing, −0.0721 from removing the smearing and −0.0275 from the dipolar fields between the atoms (without a sample's shape). Half the change in each element's spin–orbit energy is Cr −0.0115, Rh −0.1700, Pd +0.1574. That splits what two elements cause together equally between them, and would add up to the first part if second order were exact. The shares leave out what removing the smearing adds, so they are at best a rough guide to which element causes the anisotropy.", "Orbital moments are means over a site's atoms, projected on orthogonalised (Löwdin) atomic orbitals, in second variation, and positive where parallel to the atom's spin.", "The elements' parts nearly cancel, so second variation may be far off a self-consistent result.", "The dipolar part is summed over the spin density of the run without spin–orbit coupling. It leaves out each atom's field on itself, taking an atom to be all the points that lie nearest to it.", "In its projected form, r²SCAN sees the spin density only along the direction that is being tested, so a tilt of the spins away from that direction has no exchange field.", "The finest k-mesh has 13,824 points. The directions' energies are summed on it by tetrahedra, which have no smearing but converge more slowly with the k-mesh. The density, the spin and orbital moments and the elements' shares have a Gaussian smearing of 0.1 eV. The PAW data and the cutoff, of 528 eV, are the defaults of the DFT code."]}, "run_times": {"this_property": ["r²SCAN single point (8 atoms, 512 k-points, spin-polarised): 50 s on 4 vCPUs (Intel Xeon).", "NumPy and SciPy, dipolar sum over the spin density: 7 s on 4 vCPUs (Intel Xeon).", "r²SCAN single point with force-theorem magnetic anisotropy, continued from the converged state, 3 runs (8 atoms, 512 k-points, spin-polarised): from 99 s to 25 min (13,824-point k-mesh for the non-self-consistent bands) on 4 vCPUs (Intel Xeon), summing to 34 min.", "Together these used 2.4 vCPU-hours."]}}